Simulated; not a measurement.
{"formula": "Ti3Te", "space_group": "Pm-3m", "property": "magnetic ground state among collinear orders", "method": {"name": "r²SCAN", "program": "dft", "known_error": "On metals with no moment on V to Ni or in an f shell in our tests, it told rightly whether a magnet has a net moment or is an antiferromagnet in 4 of 7, gave moments to 7 of 18 that have no magnetic order, and made weak magnets' moments several times too large. Its competing phases and elements may have used any of our builds. Put on one zero, their energies agreed within 0.13 meV per atom in nine of ten, but about one magnetic run in fifty ended in another state."}, "notes": ["The moments are spins alone, and a site's is that within a sphere whose radius is about 0.4 of its atom's shortest bond.", "The values with spin–orbit coupling rest on a further run, with no atom moved and the spins started along c. All the others leave it out."], "caution": "Some of these results are doubtful; see the notes after them.", "values": {"magnetic_order": "antiferromagnetic", "kind_of_order_is_decided_in_this_method": true, "net_moment_μB_per_formula_unit": 0.0, "site_moments_μB": {"Ti": [0.46, -0.46]}, "with_spin_orbit": {"sizes_of_spin_moments_μB": {"Ti": 0.5}}, "without_it_on_the_same_k_points": {"sizes_of_spin_moments_μB": {"Ti": 0.5}}, "list_of_orders": [{"order": "the ground state's order (spins opposed in half of the Ti–Ti pairs at 2.92 Å)", "energy_meV_per_magnetic_atom": -3.6}, {"order": "no moments", "energy_meV_per_magnetic_atom": 0}]}, "structure": {"cell": {"a": 4.138}, "sites": [["Ti", "3c", 0, 0.5, 0.5], ["Te", "1a", 0, 0, 0]], "relaxed_in": "r²SCAN", "starting_structure": "a calculated one from the Open Quantum Materials Database"}, "ground_state": {"method": "r²SCAN", "program": "dft", "energy_above_hull_meV_per_atom": 114}, "notes_on_the_results": {"notes": ["By their coarse meshes of k-points, the list's energies can be several meV off.", "Another structure of this formula, one built by analogy with a form of Zr₃Te, in space group I-4, lies 89 meV per atom below the crystal.", "Spins are opposed in half of the Ti–Ti pairs at 2.93 Å and in all at 4.14 Å. The spins form alternating (111) layers, 2.4 Å apart. The pairs that Te bridges at over 140° are Ti–Te–Ti at 5.85 Å (180°), all parallel. DFT often gives a metal weak moments that the real one lacks, so this one's may not be real.", "This is the lowest state found from seven collinear starts. The list's distances and energies, per Ti, are from rougher runs with fewer k-points, on the structure relaxed from parallel spins. With the two compared states relaxed and with the full k-points, this state lies 4.4 meV per Ti below the state without moments."]}}